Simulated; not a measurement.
{"formula": "Ba2Si", "space_group": "Pnma", "property": "point defect", "of": {"defect": "interstitial Si"}, "method": {"name": "r²SCAN supercell at one k-point, searched from several starting structures in PBEsol, corrected for its size, and set against HSE06's band edges", "program": "VASP 6.6.1, with our DFT code for the band edges and the permittivity, and pydefect 0.10.1 for the correction"}, "notes": ["Charges from +4 to 0 were calculated, in a supercell of 48 atoms whose images lie 13.2 Å apart. There, at one mean-value k-point, away from Γ, VASP relaxed 22 defect structures with PBEsol, and then, with r²SCAN, the best at each charge that the defect held. A relaxation stops, often at its first step in the second functional, once it is predicted to gain under 4 meV more in the first or 8 meV in the second, and that gain is counted. One that runs out of steps may have up to 50 meV left. The size correction (after Kumagai and Oba) uses a static permittivity of 26 to 39 by axis, from our DFT code's perturbation theory with r²SCAN. That functional gives this crystal a direct gap of only 0.16 eV, so the permittivity is a rough one, from a coarse k-mesh that avoids the points of high symmetry."], "caution": "Some of these results are doubtful; see the notes after them.", "values": {"host_band_gap_eV": 0.3, "stable_charges": [2, 1, 0], "further_charges_may_be_stable": true, "transition_levels": [{"charges": "+2/+1", "above_valence_band_eV": 0.14, "below_conduction_band_eV": 0.17}, {"charges": "+1/0", "above_valence_band_eV": null, "below_conduction_band_eV": null}], "formation_energy_with_fermi_level_at_valence_band_top_eV": {"+2": 0.95, "+1": 1.09, "0": null}, "formation_energy_with_fermi_level_in_mid_gap_eV": 1.24, "growth_for_these_energies": {"favours_the_defect": "most", "chemical_potentials_from_elements_at_0_K_eV": {"Si": -0.81}, "in_equilibrium_with": ["solid Ba₃Si₂ (structure by analogy)"]}, "opposite_growth": {"chemical_potentials_from_elements_at_0_K_eV": {"Si": -1.35}, "in_equilibrium_with": ["elemental Ba"], "adds_to_formation_energy_eV": 0.54}, "unpaired_electrons": {"+2": 0, "+1": 1}}, "structure": {"cell": {"a": 8.465, "b": 5.411, "c": 10.121}, "sites": [["Ba", "4c", 0.0189, 0.25, 0.1715], ["Ba", "4c", 0.1464, 0.25, 0.5835], ["Si", "4c", 0.2492, 0.25, 0.9003]], "relaxed_in": "r²SCAN", "starting_structure": "a calculated one from the Materials Project"}, "ground_state": {"method": "r²SCAN", "program": "our DFT code", "energy_above_hull_meV_per_atom": 0, "magnetic_order": "none"}, "notes_on_the_results": {"notes": ["Aligned by the mean electrostatic potential, HSE06's valence-band top lies 0.18 eV below r²SCAN's, and its conduction-band bottom level with r²SCAN's, whose gap is 0.13 eV with the supercell's settings. Unless it is said below, a deep level stays put while those edges move, so its depth changes by that edge's shift.", "The level (+1/0) isn't given: a further electron may well be held like the one before it, but this method can't show how deeply. It isn't known whether the defect can turn negative.", "At a charge of +2, it has 2 Si at 2.32 to 2.38 Å. At a charge of +1, with one unpaired electron and 38% of the atoms' spin on one Si and one Ba, it has 2 Si at 2.35 to 2.41 Å.", "At a charge of 0 it or the atoms near it can rearrange, but the best such structure that was found misses being stable by 0.07 eV where it comes nearest: it has 2 Si at 2.37 to 2.44 Å.", "From its element at 0 K, whatever else that would form, it costs 0.81 eV less.", "That near the valence-band top, and at so high a charge, (+2/+1) may not lie in the gap at all, given the error of the correction for the cell's size. Not every starting structure settled in the search for a distortion that traps an electron at a charge of +2, so a lower state at a charge of +1 may have been missed.", "These further numbers aren't settled. By r²SCAN's own states, at +2, +1 and 0, (+1/0) lies 0.06 eV inside the conduction band. A carrier in a wide orbital is counted from its band edge there, and moves with it from r²SCAN to HSE06. The energy of so spread an electron depends on the cell. At its one k-point, the perfect crystal's lowest empty level lies 0.36 eV above the conduction-band bottom.", "These numbers aren't settled, and are only for information. With the Fermi level at the valence-band top, the formation energy came out at 1.39 eV or less at a charge of 0. A bound isn't a run's energy, but that of the next charge with a weakly bound carrier added.", "The level (+2/+1) lies inside r²SCAN's own valence band, and would leave the gap if it moved with that edge to HSE06's. Each charge's spin was chosen at a k-point that splits degenerate levels, and in PBEsol unless another came close there, so a higher one may be the true one. Only its likeliest places were calculated, so a lower one may have been missed. Only the nearest neighbours are listed, so longer bonds may be left out.", "The remaining notes are on the crystal's structure and ground state.", "In r²SCAN, a gap as narrow as this crystal's is often half the real one, or less."], "on_the_method": {"known_error": "This sort of defect wasn't checked systematically, but donors' levels deeper than 0.1 eV were 0.4 eV from measured ones on average, and anion vacancies' 0.6 eV; formation energies were 0.5 eV off for Schottky and Frenkel pairs, nearly all in halides, and a like calculation of neutral oxygen vacancies was 0.8 eV off."}}, "run_times": {"this_property": ["Our DFT code, r²SCAN single point, 2 runs (12 atoms): 10 s (24 k-points) and 18 s (90 k-points) on 4 vCPUs (Intel Xeon).", "Our DFT code, HSE06 single point with band energies, 2 runs (12 atoms, 32 k-points): 69 s (bands at 2 k-points) and 92 s (bands at 4 k-points) on 32 vCPUs (Intel Xeon).", "Our DFT code, r²SCAN single point with band energies (12 atoms, 54 k-points, bands at 4 k-points): 15 s on 4 vCPUs (Intel Xeon).", "Our DFT code, r²SCAN DFPT permittivity and Born charges with their ground state (12 atoms, 24 k-points): 3.1 min on 16 vCPUs (Intel Xeon).", "Our DFT code, r²SCAN DFPT Γ-point phonons with their ground state (12 atoms, 24 k-points): 5.2 min on 16 vCPUs (Intel Xeon).", "pydefect, finite-size charge corrections, 17 runs: 2 to 3 s each on 4 vCPUs, summing to 38 s.", "Its runs, timed or not, include those on the perfect crystal, and any on an element, but not those behind its hull of competing phases."]}}